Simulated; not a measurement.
{"formula": "C18H26Mo4N6O14", "space_group": "P-1", "property": "band gap", "method": {"name": "HSE06, without phonons or spin–orbit coupling, but for the values that name the coupling", "program": "dft", "known_error": "In our tests on 25 oxides of early transition metals to which it gave 2 to 4 eV, HSE06 missed the measured gap, mostly an edge of absorption, by 0.4 eV on average, and was usually too wide."}, "notes": ["Coordinates of k are in the reciprocal axes of the conventional cell."], "structure": {"cell": {"a": 7.285, "b": 7.391, "c": 11.602, "alpha": 85.22, "beta": 87.48, "gamma": 90.04}, "sites": [["N", "2i", 0.1645, 0.1865, 0.2947], ["N", "2i", 0.1854, 0.2835, 0.113], ["N", "2i", 0.283, 0.3996, 0.172], ["H", "2i", 0.0114, 0.1396, 0.6858], ["H", "2i", 0.0309, 0.0459, 0.1646], ["H", "2i", 0.0775, 0.6068, 0.5947], ["H", "2i", 0.1314, 0.6249, 0.4444], ["H", "2i", 0.1895, 0.2724, 0.5179], ["H", "2i", 0.2021, 0.8542, 0.7188], ["H", "2i", 0.3299, 0.0363, 0.6501], ["H", "2i", 0.3371, 0.4009, 0.3499], ["H", "2i", 0.3278, 0.881, 0.3522], ["H", "2i", 0.3182, 0.4347, 0.6804], ["H", "2i", 0.3841, 0.7468, 0.5515], ["H", "2i", 0.407, 0.0501, 0.4371], ["H", "2i", 0.51, 0.6791, 0.2979], ["Mo", "2i", 0.1293, 0.3588, 0.9194], ["Mo", "2i", 0.374, 0.6749, 0.0486], ["C", "2i", 0.0439, 0.0542, 0.6148], ["C", "2i", 0.0728, 0.1845, 0.5039], ["C", "2i", 0.1002, 0.7034, 0.5188], ["C", "2i", 0.1162, 0.1558, 0.187], ["C", "2i", 0.122, 0.0684, 0.4027], ["C", "2i", 0.2174, 0.9425, 0.6385], ["C", "2i", 0.2615, 0.8292, 0.5364], ["C", "2i", 0.2702, 0.3391, 0.2816], ["C", "2i", 0.2939, 0.9563, 0.4271], ["O", "2i", 0.1033, 0.4677, 0.7848], ["O", "2i", 0.1182, 0.6239, 0.0134], ["O", "2i", 0.1449, 0.1361, 0.8965], ["O", "2i", 0.3532, 0.7862, 0.1714], ["O", "2i", 0.384, 0.4372, 0.9354], ["O", "2i", 0.4227, 0.8363, 0.9403], ["O", "2i", 0.4299, 0.3944, 0.6419]], "relaxed_in": "r²SCAN+rVV10", "starting_structure": "a measured one from the Crystallography Open Database"}, "values": {"band_gap_eV": 3.83, "gap_type": "direct", "valence_top_at": "zone-boundary point k = (0, 0, 0.5)", "conduction_bottom_at": "zone-boundary point k = (0, 0, 0.5)", "least_direct_gap_eV": 3.83, "band_gap_with_spin_orbit_eV": 3.83}, "ground_state": {"method": "r²SCAN+rVV10", "program": "dft", "energy_above_hull_meV_per_atom": 167, "band_gap_eV": 2.84, "magnetic_order": "none"}, "notes_on_the_results": {"notes": ["The conduction bands are as low at the zone-boundary point k = (0, 0.5, 0.5), to within 0.01 eV.", "Spin–orbit coupling doesn't change the gap in r²SCAN on this structure, and so is taken not to change HSE06's."]}, "run_times": {"this_property": ["HSE06 single point with band energies (68 atoms, 18 k-points, bands at 6 k-points): 38 s on 32 vCPUs (AMD EPYC).", "r²SCAN single point, 2 runs (68 atoms): 10 s (18 k-points) and 22 s (64 k-points) on 16 vCPUs (AMD EPYC).", "r²SCAN single point with band energies, 2 runs (68 atoms, 18 k-points): 17 s (bands at 30 k-points) and 44 s (bands at 94 k-points) on 16 vCPUs (AMD EPYC).", "r²SCAN+SOC single point with band energies (68 atoms, 18 k-points, with a search for the band edges over many further k-points): 41 s on 16 vCPUs (AMD EPYC).", "Together these used 56 vCPU-minutes.", "Of these, the runs added for a study of the band edges with spin–orbit coupling (methods run: r²SCAN, r²SCAN+SOC) used 36 vCPU-minutes.", "A calculation may also rest on runs that weren't added for it."]}}